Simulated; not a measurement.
{"formula": "Sr2RhPt", "space_group": "Amm2", "property": "electric field gradients and quadrupole couplings", "method": {"name": "r²SCAN", "program": "dft", "known_error": "These runs use's own PAW data, which differ from the ground state's."}, "notes": ["The gradients are for atoms at rest. Vzz is the tensor's principal value of largest size. A coupling is the size of eQVzz/h, for the isotope's tabulated quadrupole moment Q (Stone, IAEA, INDC(NDS)-0833, 2021). A site's number counts its element's sites in the structure's order.", "Spin–orbit coupling is left out, which can move the gradients at and beside Pt. In our tests it moved some heavy elements' by next to nothing, and Bi's in Bi₂Se₃ by over half.", "We haven't compared a gradient at Pt with measurement, so the known error doesn't cover it."], "caution": "Some of these results are doubtful; see the notes after them.", "structure": {"cell": {"a": 4.624, "b": 4.6, "c": 10.434}, "sites": [["Sr", "2a", 0, 0, 0], ["Sr", "2b", 0.5, 0, 0.2874], ["Rh", "2a", 0, 0, 0.6853], ["Pt", "2b", 0.5, 0, 0.594]], "relaxed_in": "r²SCAN", "starting_structure": "a calculated one from the Alexandria database"}, "values": {"sites": {"Sr1": {"Vzz_1e21_V_per_m2": 3.81, "asymmetry": 0.69, "isotope": "87Sr", "quadrupole_coupling_size_MHz": 28.1, "highest_NQR_line_MHz": 4.49}, "Sr2": {"Vzz_1e21_V_per_m2": 3.68, "asymmetry": 0.22, "isotope": "87Sr", "quadrupole_coupling_size_MHz": 27.2, "highest_NQR_line_MHz": 4.51}, "Rh": {"Vzz_1e21_V_per_m2": -2.83, "asymmetry": 0.38}, "Pt": {"Vzz_1e21_V_per_m2": -9.35, "asymmetry": 0.46, "Vzz_axis": "along a"}}}, "ground_state": {"method": "r²SCAN", "program": "dft", "energy_above_hull_meV_per_atom": 76, "magnetic_order": "none"}, "notes_on_the_results": {"notes": ["By Löwdin's projections in the DFT code, Pt's d orbitals hold 9.06 electrons, and dxy + dx²−y² − (dxz + dyz)/2 − dz² is +0.22, with z along the axis of Vzz. These counts move charge from anions to cations, so they compare only between sites with like neighbours, and to about 0.03 electron. A positive imbalance makes Vzz more positive, but uneven p orbitals, which aren't counted, often outweigh it.", "The gradient at Pt is what is left of large parts that cancel.", "At Sr1, Sr2 and Rh, a coarser mesh of k-points may change the gradient by up to a quarter, or by 0.04 × 10²¹ V/m² where it is small."]}, "run_times": {"this_property": ["r²SCAN single point with electric field gradients (4 atoms, 8,712 k-points): 2.3 min on 4 vCPUs (Intel Xeon).", "r²SCAN single point with electric field gradients on a coarser k-mesh as a check (4 atoms, 3,456 k-points): 2.7 min on 4 vCPUs (Intel Xeon).", "r²SCAN single point (4 atoms, 1,890 k-points): 46 s on 4 vCPUs (AMD EPYC).", "Together these used 23 vCPU-minutes."]}}